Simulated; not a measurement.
{"formula": "V2Co3Ni3", "space_group": "Pmmm", "property": "relaxed structure and formation energy", "method": {"name": "r²SCAN", "program": "dft", "known_error": "On magnetic metals in our tests, it missed measured formation enthalpies by 0.08 eV per atom and volumes by 2% on average. Its competing phases and elements may have used any of our builds. Put on one zero, their energies agreed within 0.13 meV per atom in nine of ten, but about one magnetic run in fifty ended in another state."}, "notes": ["A learned potential took the relaxation's first steps, and DFT finished it. No distortion of lower symmetry was looked for, except any that an order of spins or orbitals brings, so the crystal may be unstable against one.", "The hull is built from a list of measured and predicted phases of these elements, in the same method. Most of those were relaxed by a learned potential and then loosely by DFT, which in a few left the potential's cell as it was.", "In our tests the cohesive energies of 22 transition metals missed by 0.4 eV per atom on average, and a compound carries its elements' errors in proportion.", "The states at the Fermi level are averaged over about 0.1 eV.", "A label such as Co1 counts that element's sites, in the structure's order.", "The formation energy is relative to bcc V, ferromagnetic fcc Co (lower in r²SCAN than its usual form) and ferromagnetic fcc Ni.", "Our list of phases has no other structure of this formula, so none was compared.", "r²SCAN puts the magnetic metals Cr, Fe and Co too low in energy beside many of their compounds, so one that has been made can seem unstable, most of all where that element is among its competing phases. In our tests, the formation energies of CoSb, Co₂P, Zr₂Co, HfCo₂, FeGe, FeSi and Cr₃Si lay about 0.1 to 0.2 eV per atom above measured ones, but those of Pt's alloys with Cr or Fe (CrPt₃, FePt, FePt₃ and Fe₃Pt) lay about as far below.", "r²SCAN can give a metal moments that are too large, or that the real one lacks, and can choose the wrong order."], "values": {"formation_energy_eV_per_atom": -0.114, "energy_above_hull_meV_per_atom": 36, "cohesive_energy_eV_per_atom": 4.8, "band_gap_eV": 0.0, "states_at_fermi_level_per_eV_per_atom": 0.58, "unenhanced_sommerfeld_coefficient_mJ_per_K2_per_mol_of_atoms": 1.36, "density_g_per_cm3": 8.65, "volume_Å3_per_atom": 10.92, "magnetic_order": "ferrimagnetic", "kind_of_order_is_decided_in_this_method": true, "net_moment_μB_per_formula_unit": 0.77, "dimensions_of_bonding": 3, "is_polar": false, "nearest_neighbours_Å": {"Co–Ni": 2.47, "V–Co": 2.47, "Ni–Ni": 2.48}, "neighbours": {"V": "6 Co (2 at 2.47, 2 at 2.48 and 2 at 2.49 Å) and 6 Ni (2 at 2.49 and 4 at 2.50 Å) [cuboctahedron]", "Co1": "4 V at 2.47 Å, 4 Ni at 2.49 Å and 4 Co at 2.50 Å [cuboctahedron]", "Co2": "4 V at 2.48 Å and 8 Ni (4 at 2.49 and 4 at 2.50 Å) [cuboctahedron]", "Co3": "4 Ni at 2.47 Å, 4 V at 2.49 Å and 4 Co at 2.50 Å [cuboctahedron]", "Ni1": "4 Ni at 2.48 Å, 4 V at 2.49 Å and 4 Co at 2.50 Å [cuboctahedron]", "Ni2": "6 Co (2 at 2.47 and 4 at 2.49 Å), 2 Ni at 2.48 Å and 4 V at 2.50 Å [cuboctahedron]"}, "shortest_distances_of_other_pairs_Å": {"V–V": 3.49}, "lowest_mixture_of_other_formulas": [{"formula": "VNi3", "space_group": "I4/mmm", "share_of_atoms": 0.5, "formation_energy_eV_per_atom": -0.223, "structure_is_from": "the Materials Project"}, {"formula": "VCo", "space_group": "Pm-3m", "share_of_atoms": 0.25, "formation_energy_eV_per_atom": -0.155, "structure_is_from": "the Materials Project"}, {"formula": "Co", "share_of_atoms": 0.25}], "energy_above_that_mixture_meV_per_atom": 36}, "structure": {"cell": {"a": 3.513, "b": 3.565, "c": 6.975}, "sites": [["V", "2q", 0, 0, 0.2499], ["Co", "1b", 0.5, 0, 0], ["Co", "1d", 0.5, 0, 0.5], ["Co", "1e", 0, 0.5, 0], ["Ni", "1g", 0, 0.5, 0.5], ["Ni", "2t", 0.5, 0.5, 0.2497]], "relaxed_in": "r²SCAN", "before_relaxation": {"source": "a calculated one from the Alexandria database", "space_group": "Pmmm", "cell": {"a": 3.539, "b": 3.608, "c": 6.927}, "sites": [["V", "2q", 0, 0, 0.2451], ["Co", "1b", 0.5, 0, 0], ["Co", "1d", 0.5, 0, 0.5], ["Co", "1e", 0, 0.5, 0], ["Ni", "1g", 0, 0.5, 0.5], ["Ni", "2t", 0.5, 0.5, 0.2493]]}}, "run_times": {"relaxation_and_ground_state": ["The learned potential PET-OMat, first guess at the structure, which DFT may not use (8 atoms): 7 s on 4 vCPUs (Intel Xeon).", "r²SCAN single point (8 atoms, 100 k-points, spin-polarised): 41 s on 4 vCPUs (AMD EPYC).", "r²SCAN relaxation, 2 runs (spin-polarised, 6 steps): 17 s (8 atoms, 448 k-points) and 44 s (16 atoms, 224 k-points) on 16 vCPUs (AMD EPYC).", "r²SCAN single point, 15 runs (8 atoms, light settings): from 10 s (540 k-points) to 58 s (540 k-points, spin-polarised) on 4 vCPUs (AMD EPYC), summing to 7.1 min.", "r²SCAN single point, 17 runs (spin-polarised): from 15 s (8 atoms, 1,000 k-points) to 59 s (16 atoms, 256 k-points, light settings) on 16 vCPUs (AMD EPYC), summing to 11 min.", "r²SCAN single point with band energies (8 atoms, 1,000 k-points, bands at 405 k-points, spin-polarised): 26 s on 16 vCPUs (AMD EPYC).", "Together these used 3.7 vCPU-hours."]}}